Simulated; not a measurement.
{"formula": "Mn2RhS6", "space_group": "C2/m", "property": "band gap", "method": {"name": "HSE06, without phonons or spin–orbit coupling", "program": "dft", "known_error": "In our tests HSE06 and r²SCAN disagreed on which magnets are half-metals, as on Co₂MnSi and Co₂FeSi, and we have no test of one spin's gap against measurement."}, "notes": ["HSE06 exaggerates a metal's splitting of the spins, and can make a half-metal of one that really has no such gap, or no moments.", "The calculation keeps the crystal's symmetry, so it could miss a gap that needs orbitals or charges to order, or atoms to pair.", "The remaining notes are on the crystal's structure and ground state.", "Without a U, r²SCAN+rVV10 can turn an insulating sulfide or selenide with moments into a metal, as r²SCAN did GaV₄S₈ in our tests, though most such metals had no gap in HSE06 either.", "r²SCAN+rVV10 can give a metal moments that are too large, or that the real one lacks, and can choose the wrong order."], "structure": {"cell": {"a": 14.795, "b": 3.394, "c": 6.707, "beta": 104.22}, "sites": [["Mn", "4i", 0.3335, 0, 0.6681], ["Rh", "2a", 0, 0, 0], ["S", "4i", 0.1652, 0, 0.0924], ["S", "4i", 0.1692, 0, 0.5733], ["S", "4i", 0.4947, 0, 0.7529]], "relaxed_in": "r²SCAN+rVV10", "starting_structure": "a calculated one from the Alexandria database"}, "values": {"band_gap_eV": 0.0, "gap_of_one_spin_eV": 1.8}, "ground_state": {"method": "r²SCAN+rVV10", "program": "dft", "energy_above_hull_meV_per_atom": 78, "band_gap_eV": 0.0, "magnetic_order": "ferromagnetic"}, "notes_on_the_results": {"notes": ["It is a half-metal in HSE06: the minority spin has a gap of 1.80 eV, with the Fermi level about 0.1 eV above the gap's lower edge.", "In r²SCAN+rVV10 it isn't a half-metal."]}, "run_times": {"this_property": ["HSE06 single point with band energies, 2 runs (9 atoms, 96 k-points, bands at 10 k-points, spin-polarised): 43 to 44 s each on 16 vCPUs (AMD EPYC).", "PBEsol+U single point, 6 runs (9 atoms, 15 k-points, spin-polarised): 6 to 9 s each on 4 vCPUs (AMD EPYC), summing to 45 s.", "PBEsol+U search for the lowest filling of the orbitals (9 atoms, 15 k-points, spin-polarised, light settings): 33 s on 4 vCPUs (AMD EPYC).", "Together these used 28 vCPU-minutes."]}}